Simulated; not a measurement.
{"material": "amorphous Ta₁O₂.₁₄N₀.₂₄ on Ga₂AsSb", "family": "amorphous insulators on silicon, germanium and other cubic channels", "design": {"channel": "Ga2AsSb", "host": "Ta", "guest": null, "share": 0.3, "nitrogen": 0.1}, "what": "band alignment of amorphous Ta₁O₂.₁₄N₀.₂₄ and Ga₂AsSb(001), as the mean of 10 stacks", "method": "A stack is periodic, with two abrupt interfaces on Ga₂AsSb(001), and has no native oxide, interlayer, hydrogen or fixed charge. Both of the channel's faces end in Ga. The insulator has just enough extra anions to take the electrons of the faces' cut bonds. The channel is an unstrained, ordered cell of eight atoms, and not a random alloy. The insulator was melted and quenched between the faces by the learned potential PET-MAD, with every mass set to 25 u, under restraints that keep the channel whole, its back bonds free of anions, the anions apart and the film unpolarised. Then r²SCAN relaxed it for up to about eight steps at one k-point, with the channel's inner planes held, and lined up the two sides by the potentials at their atoms. The insulator's edges are medians over 6 cells of the glass alone, which PET-MAD quenched and r²SCAN relaxed. They are from PBE0 with 1/ε∞ of exact exchange, in one snapshot of PET-MAD's zero-point and 300 K vibrations. The channel's edges are HSE06's at r²SCAN's lattice, with the valence edge raised as spin–orbit coupling raises r²SCAN's. The code is our DFT code, but for the channel's lattice and spin–orbit shift and the glass's ε∞, which are VASP's. The optical permittivity is from r²SCAN in VASP.", "check_against_measurements": {"summary": "This method failed its check, against internal photoemission from one group on 12 channels and photoemission from seven groups on silicon. Between channels, a change in the insulator's conduction edge over the channel's valence edge was 0.68 eV off (root mean square), where 0.5 was allowed and predicting no change gives 0.70. A change of insulator was 0.69 eV off for electrons, against 0.64, and 0.87 for holes, against 0.92. Without silica, both were about twice as far off as predicting no change. Against internal photoemission, the conduction edges of insulators other than silica lay 0.5 eV too low on silicon, on average, and 0.5 eV too high on germanium. Barriers for holes were 0.7 eV too high on average, and Al₂O₃'s and HfO₂'s on silicon 0.9 to 2.3 eV too high. Nine of the alloy channels weren't compared, SiGe among them. The channel's gap, which the barrier for electrons subtracts, is unchecked, as are the density, the permittivity and the bonds.", "properties": {}}, "caveats": ["The potential feels no long-range field, and it sets where the ions near the interface end up, and so the interface's dipole. Melting eight pairs again in r²SCAN moved their mean barriers by up to 0.7 eV, and the standard errors leave that out.", "A stack has a gap if r²SCAN gives it over 0.3 eV at its one k-point. The others are averaged in, and the mean is unsound if they are the majority.", "By our own rule, a cell is partly crystallised if its cations' strongest Bragg peak is over half a perfect crystal's. Glassy ones have 0.15 to 0.4 of it, and some lie between.", "The hybrid's gaps of these glasses can miss those of real films by about 2 eV either way. Silica's is 9.9 eV against a measured 8.9 (Afanas'ev and Stesmans, 2000)."], "percent_of_stacks_with_a_gap": 100.0, "channel_gap_ev": 0.405, "values": {"electron_barrier_ev": 1.394, "hole_barrier_ev": 2.983, "insulator_gap_ev": 4.782, "density_g_cm3": 7.272, "optical_permittivity": 4.329}, "standard_errors_of_sampling": {"electron_barrier_ev": 0.13, "hole_barrier_ev": 0.149, "insulator_gap_ev": 0.091, "density_g_cm3": 0.101, "optical_permittivity": 0.048}, "standard_deviation_between_stacks_ev": 0.373, "with_the_glass_edges_from": {"r2scan": {"electron_barrier_ev": 0.752, "hole_barrier_ev": 2.162}, "hse06": {"electron_barrier_ev": 1.116, "hole_barrier_ev": 2.666}, "dielectric_dependent_pbe0_at_rest": {"electron_barrier_ev": 1.436, "hole_barrier_ev": 2.969}}, "partly_crystallised_but_counted_with_the_rest": {"stacks": "0 of 10", "cells_of_the_glass": "0 of 6"}, "definitions": "The barrier for holes is the channel's valence edge less the insulator's, and that for electrons is the insulator's conduction edge less the channel's. By our own rule, the glass's valence edge passes over one filled level for every 20 anions, which in oxides usually puts it 0.2 to 0.7 eV under the highest, and with nitrogen can put it further. Its conduction edge passes over up to as many empty levels that are spread over fewer than ten atoms.", "run_times": ["r²SCAN and HSE06 on the channel's crystal in our DFT code (8 atoms): 91 s on 16 vCPUs (AMD EPYC).", "melt, quench and vibrations of the glass with PET-MAD, 6 runs (98 atoms): 808 to 2,066 s each on 4 vCPUs (AMD EPYC, Intel Xeon).", "r²SCAN relaxation of the glass in our DFT code, 6 runs (98 atoms): 106 to 384 s each on 16 vCPUs (AMD EPYC).", "levels of the glass in our DFT code, once with HSE06 and twice with dielectric-dependent PBE0, 6 runs (98 atoms): 179 to 394 s each on 16 vCPUs (AMD EPYC).", "melt and quench of the insulator on the channel with PET-MAD, 10 runs (238 atoms): 737 to 4,923 s each on 16 vCPUs (AMD EPYC, Intel Xeon).", "r²SCAN relaxation of the stack in our DFT code, 10 runs (238 atoms): 312 to 1,064 s each on 16 vCPUs (AMD EPYC, Intel Xeon)."]}